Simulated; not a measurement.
{"property": "core-level binding energies and their shifts (XPS)", "surface": "bare Au(111)", "species": "What this step leaves on the surface.", "step": "Dissociative adsorption, on bare Au(111): MoO₂Cl₂ dissociates at its bond to Cl", "equation": "MoO₂Cl₂ → MoO₂Cl* + Cl*", "notation": "A star marks what is bound to the surface.", "molecules": ["MoO₂Cl₂, dichlorodioxomolybdenum"], "structure_from": "r²SCAN+rVV10 in our DFT code relaxed it, after a search with a learned potential. In that functional the step's energy is -0.50 eV, where a negative one is downhill. That doesn't show that the step occurs, and the product may have lower forms.", "series": ["Core levels after a step on several surfaces: MoO₂Cl₂ dissociates at its bond to Cl, changing the surface", "Core levels after a step on bare Au(111): a precursor of Mo dissociates at its bond to Cl, changing the rest of the precursor"], "slab": "The slab was cut from the bulk crystal, with 4 atomic layers. The lowest 2 are held at the bulk's places. Here its cell has 64 Au, Mo, 2 O and 2 Cl in all, on 1.16 nm², which makes 0.86 of the added species per nm². The slab lacks the real face's herringbone reconstruction.", "definition": "A binding energy is the energy that takes one electron out of that atom's core shell, with the other electrons relaxed and the nuclei held, as in the main line of an X-ray photoelectron spectrum (XPS). It counts from the Fermi level. For a shift from a gas, the clean face's work function is added. A shift is this line less the other, so that a positive one is a higher binding energy. Its initial-state part is the change in the depth of the shell's Kohn–Sham level without a hole, and its final-state part is the rest, which is negative where the hole is better screened. Satellites, multiplets and vibrations are left out.", "method": "Plane-wave PAW DFT in VASP 6.6.1, in r²SCAN, RPBE and PBEsol, all on that one structure, with a cutoff of 450 eV, real-space projectors, Gaussian smearing of 0.15 eV, a shifted 4×4 mesh, and the Coulomb kernel cut off across the vacuum. The PAW files are Au, Mo_sv, O and Cl_GW. Each energy is the difference of two self-consistent total energies, with and without the hole (ΔSCF). The hole is spherical and has no spin, and the rest of the core is frozen. The runs have no spin. The electron goes to the Fermi level. Our own classical correction, for a charge and its mirror image with the calculated dipole, takes out the repulsion of the hole's periodic images. Charges are Bader's, from critic2, and count the hole's own. They're only a rough guide to a shift, since a hole makes its atom's basin swell, and the border between two atoms of one element moves easily. So a species' gain of Bader electrons overstates what the hole draws from the slab, most of all where its atom is bonded to the surface. A bond here is a distance within about 0.4 Å of the sum of two covalent radii.", "scale": "The calculation gives only differences, so each functional is made to match one measured line of each element, which no shift depends on: Mo 3d5/2 at 227.9 eV from the Fermi level in molybdenum (as given by the X-Ray Data Booklet); Cl 2p3/2 at 207.39 eV in HCl gas (as given by Beach, 1985); O 1s at 539.9 eV in H2O gas (as given by Ozaki et al., 2016); Au 4f7/2 at 84 eV from the Fermi level in gold (as given by the X-Ray Data Booklet).", "known_errors": "Our lab check was on faces of metals, clean and with atoms or small molecules. r²SCAN missed 19 measured shifts of the substrate's own top atoms by 0.07 eV on average, or 20% of their mean size (RPBE by 0.06 eV and PBEsol by 0.06 eV), and by 0.1 at most, and had the right sign in 15 of the 15 of 0.2 eV or more. It missed 34 binding energies by 0.20 eV on average, or 0.05% (RPBE by 0.26 eV and PBEsol by 0.27 eV), and by 0.7 at most. In a change of those from one species or surface to another it missed by 0.29 eV, or 23% of the changes' mean size. That met our own marks. It had no case like this one, with such a species on this sort of substrate, so these values' errors may be larger. A transition metal's own line in a compound is less sure: r²SCAN missed 6 measured shifts of Ti, Cr, Fe and Co between gases by 0.45 eV on average, or 18% (HSE06 by 0.30 eV). The scale of Mo is set in a metallic crystal, and carries over to other materials less well. On such scales r²SCAN's binding energies of gases were off from measurements by -0.1 to +0.1 eV for Sn, -1.2 to -0.3 eV for Ti, -1.1 to -0.3 eV for Cr, +0.3 to +0.4 eV for Fe and +0.2 to +0.9 eV for Co (at most 0.3%), and no other element was tested. A distance between such a line and another element's has that error too, and shifts between like compounds should be surer. On the molecules by which we chose the PAW files, r²SCAN's shifts differed on average from those of all-electron PySCF, whose whole core relaxes, by 0.17 eV for Mo (3%; 4 molecules; 0.04 eV in the final-state part alone), 0.09 eV for Cl (3%; 7 molecules; 0.03 eV in the final-state part alone), 0.03 eV for O (2%; 8 molecules; 0.05 eV in the final-state part alone) and 0.02 eV for Au (3%; 3 molecules; 0.05 eV in the final-state part alone). In tests on Al, Cu or Ru, a line moved by 0.02 eV on average and 0.07 at most with the holes twice as far apart, at the same coverage (6 holes, in PBEsol); by 0.01 eV on average and 0.02 at most with a finer k-mesh (6 holes, in PBEsol); by 0.04 eV on average and 0.14 at most with a cutoff of 600 eV and exact projectors (6 holes, in r²SCAN). At the top of a tall species the holes' distance moved one by 0.11 eV. No thicker slab of a metal was tested. No shift of a surface species from a free molecule was checked against measurements, and such a one also has the error of the face's vacuum level. The lines are for this coverage, and include the field of the species in the other cells. In three PBEsol tests outside metals, a quarter of the coverage moved a line by 0.14 to 0.37 eV, or 14 to 27% of the species' change to the vacuum level. A line also depends on its structure: bonds 0.02 Å shorter moved one molecule's Hf 4f by 0.22 eV.", "substrate": {"about": "Its own lines are of a hole in a supercell of 64 atoms of the bulk crystal, at the slab's calculated lattice. The scales' crystals have lattices of their own, so even a pure metal's line can differ a little from the one that sets its scale.", "binding_energy_eV": {"Au 4f7/2": {"r²SCAN": 83.94, "RPBE": 83.94, "PBEsol": 83.94}}, "clean_face's_work_function_eV": {"r²SCAN": 5.2, "RPBE": 4.98, "PBEsol": 5.29}, "work_function_with_the_species_in_r²SCAN_eV": 5.73}, "lines": [{"line": "Mo 3d5/2", "atom": "Mo1", "which_is": "Mo in ClMoO2, bonded to 2 O and Cl, and to 3 Au of the surface", "atoms_like_it_with_itself": 1, "bond_lengths_ang": {"O": [1.69, 1.69], "Cl": [2.26], "surface Au": [2.74, 2.95, 2.96]}, "height_over_the_clean_face's_outermost_heavy_atom_ang": 2.4, "binding_energy_eV": {"r²SCAN": 229.93, "RPBE": 229.75, "PBEsol": 229.71}, "shifts": [{"from": "free MoO2Cl2's Mo bonded to 2 O and 2 Cl", "eV": {"r²SCAN": -4.48, "RPBE": -4.42, "PBEsol": -4.13}, "initial-state_part_in_r²SCAN_eV": -0.85, "final-state_part_in_r²SCAN_eV": -3.63}], "in_r²SCAN": {"bader_charge_without_and_with_the_hole_e": [2.19, 1.74], "species'_gain_of_bader_electrons_with_the_hole": 1.15, "correction_for_the_hole's_images_already_included_eV": 0.0}}, {"line": "Cl 2p3/2", "atom": "Cl2", "which_is": "Cl, bonded to 3 Au of the surface", "atoms_like_it_with_itself": 1, "bond_lengths_ang": {"surface Au": [2.62, 2.62, 2.62]}, "height_over_the_clean_face's_outermost_heavy_atom_ang": 1.8, "binding_energy_eV": {"r²SCAN": 197.45, "RPBE": 197.56, "PBEsol": 197.6}, "shifts": [{"from": "free MoO2Cl2's Cl bonded to Mo", "eV": {"r²SCAN": -3.9, "RPBE": -3.89, "PBEsol": -3.68}, "initial-state_part_in_r²SCAN_eV": -0.66, "final-state_part_in_r²SCAN_eV": -3.24}], "in_r²SCAN": {"bader_charge_without_and_with_the_hole_e": [-0.41, 0.03], "species'_gain_of_bader_electrons_with_the_hole": 0.61, "correction_for_the_hole's_images_already_included_eV": -0.01}}, {"line": "O 1s", "atom": "O3", "which_is": "O in ClMoO2, bonded to Mo", "atoms_like_it_with_itself": 2, "bond_lengths_ang": {"Mo": [1.69]}, "height_over_the_clean_face's_outermost_heavy_atom_ang": 2.9, "binding_energy_eV": {"r²SCAN": 529.72, "RPBE": 529.77, "PBEsol": 529.89}, "shifts": [{"from": "free MoO2Cl2's O bonded to Mo", "eV": {"r²SCAN": -3.47, "RPBE": -3.51, "PBEsol": -3.28}, "initial-state_part_in_r²SCAN_eV": -0.5, "final-state_part_in_r²SCAN_eV": -2.97}], "in_r²SCAN": {"bader_charge_without_and_with_the_hole_e": [-0.77, -0.57], "species'_gain_of_bader_electrons_with_the_hole": 0.87, "correction_for_the_hole's_images_already_included_eV": -0.01}}, {"line": "Cl 2p3/2", "atom": "Cl4", "which_is": "Cl in ClMoO2, bonded to Mo", "atoms_like_it_with_itself": 1, "bond_lengths_ang": {"Mo": [2.26]}, "height_over_the_clean_face's_outermost_heavy_atom_ang": 3.5, "binding_energy_eV": {"r²SCAN": 198.24, "RPBE": 198.31, "PBEsol": 198.3}, "shifts": [{"from": "free MoO2Cl2's Cl bonded to Mo", "eV": {"r²SCAN": -3.11, "RPBE": -3.13, "PBEsol": -2.98}, "initial-state_part_in_r²SCAN_eV": -0.66, "final-state_part_in_r²SCAN_eV": -2.45}], "in_r²SCAN": {"bader_charge_without_and_with_the_hole_e": [-0.48, 0.06], "species'_gain_of_bader_electrons_with_the_hole": 0.72, "correction_for_the_hole's_images_already_included_eV": -0.05}}, {"line": "Au 4f7/2", "atom": "Au5", "which_is": "surface Au bonded to 9 Au, and to Mo of the species", "atoms_like_it_with_itself": 2, "bond_lengths_ang": {"Au": "2.80 to 2.97", "species Mo": [2.95]}, "height_over_the_clean_face's_outermost_heavy_atom_ang": 0.0, "binding_energy_eV": {"r²SCAN": 83.69, "RPBE": 83.71, "PBEsol": 83.72}, "shifts": [{"from": "the substrate's own line", "eV": {"r²SCAN": -0.25, "RPBE": -0.23, "PBEsol": -0.23}, "initial-state_part_in_r²SCAN_eV": -0.2, "final-state_part_in_r²SCAN_eV": -0.05}], "in_r²SCAN": {"bader_charge_without_and_with_the_hole_e": [-0.05, 0.28], "correction_for_the_hole's_images_already_included_eV": 0.0}}, {"line": "Au 4f7/2", "atom": "Au6", "which_is": "surface Au bonded to 9 Au, and to Mo of the species", "atoms_like_it_with_itself": 1, "bond_lengths_ang": {"Au": "2.86 to 2.98", "species Mo": [2.74]}, "height_over_the_clean_face's_outermost_heavy_atom_ang": 0.1, "binding_energy_eV": {"r²SCAN": 83.97, "RPBE": 83.97, "PBEsol": 83.97}, "shifts": [{"from": "the substrate's own line", "eV": {"r²SCAN": 0.03, "RPBE": 0.03, "PBEsol": 0.03}, "initial-state_part_in_r²SCAN_eV": 0.17, "final-state_part_in_r²SCAN_eV": -0.14}], "in_r²SCAN": {"bader_charge_without_and_with_the_hole_e": [-0.18, 0.12], "correction_for_the_hole's_images_already_included_eV": 0.0}}, {"line": "Au 4f7/2", "atom": "Au7", "which_is": "surface Au bonded to 9 Au, and to Cl of the species", "atoms_like_it_with_itself": 3, "bond_lengths_ang": {"Au": "2.79 to 3.21", "species Cl": [2.62]}, "height_over_the_clean_face's_outermost_heavy_atom_ang": 0.0, "binding_energy_eV": {"r²SCAN": 83.53, "RPBE": 83.55, "PBEsol": 83.56}, "shifts": [{"from": "the substrate's own line", "eV": {"r²SCAN": -0.41, "RPBE": -0.39, "PBEsol": -0.38}, "initial-state_part_in_r²SCAN_eV": -0.4, "final-state_part_in_r²SCAN_eV": -0.01}], "in_r²SCAN": {"bader_charge_without_and_with_the_hole_e": [0.08, 0.41], "correction_for_the_hole's_images_already_included_eV": 0.0}}], "agreement_of_the_functionals": {"shifts_whose_sign_they_agree_on": 6, "shifts_whose_sign_they_disagree_on": 0, "other_shifts_within_0.1_eV_of_zero_in_one_or_more": 1, "their_mean_span": "0.14 eV, or 6% of the shifts' mean size"}, "clean_face's_top_atoms'_binding_energies_in_r²SCAN_eV": ["Au bonded to 9 Au, 0.0 Å deep: 83.49", "Au bonded to 12 Au, 2.4 Å deep: 83.83"], "structure": {"about": "In Å, with z along the outward normal. The atoms with lines are numbered, and the rest of the species and the slab's nearest atoms follow.", "cell_ang": [[11.597, 0.0, 0.0], [-5.799, 10.044, 0.0], [0.0, 0.0, 21.0]], "atoms": ["Mo1 0.00 0.00 0.00", "Cl2 3.16 4.87 -0.54", "O3 1.41 0.80 0.48", "Cl4 -1.75 0.93 1.08", "Au5 1.69 0.64 -2.33", "Au6 -1.24 0.72 -2.33", "Au7 3.16 3.03 -2.40", "O 0.11 -1.62 0.46", "Au 1.54 5.80 -2.38", "Au 4.75 5.79 -2.39", "Au 3.14 1.52 -4.74", "Au 0.29 -1.79 -2.34", "Au 4.64 0.65 -2.37", "Au -2.66 3.20 -2.36", "Au -4.10 0.70 -2.37", "Au 0.21 3.19 -2.43", "Au -2.66 -1.78 -2.42", "Au 3.17 -1.83 -2.37", "Au -2.63 1.51 -4.76", "Au 1.72 4.04 -4.74", "Au 1.71 -0.99 -4.78", "Au 4.60 4.04 -4.75", "Au 6.09 3.18 -2.42", "Au 0.26 1.52 -4.78", "Au -1.19 -0.99 -4.78"]}, "run_times": ["the ground state of a slab in VASP, in PBEsol and then RPBE and then r²SCAN (69 atoms): 2,143 s on 16 vCPUs (AMD EPYC).", "a core hole of a slab in VASP, in PBEsol and then RPBE and then r²SCAN, 7 runs (69 atoms): 1,420 to 2,713 s each on 16 vCPUs (AMD EPYC, Intel Xeon)."]}